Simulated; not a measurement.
{"formula": "C8H9I3O2Te", "space_group": "P-1", "property": "orbital make-up of the electronic states", "method": {"name": "r²SCAN+rVV10, with Löwdin's projections of the states", "program": "our DFT code", "known_error": "In our tests on 61 crystals, our DFT code and VASP agreed within 0.05 eV on a centre and 1 point on a share nine times in ten, but another choice of orbitals often changes a share by 10 to 60% of itself, and typically moves a centre by 0.1 eV, or by 0.3 for an early metal's d and 0.7 for a metal's p."}, "notes": ["Our DFT code projects the states on free atoms' orbitals, made orthogonal by Löwdin's method, and our own script averages over energy, so counts and shares are approximate.", "A shell's centre is the mean energy of the middle 80% of its filled states, over all its element's atoms, and its marks are the means around their 10% and 90% points. Its count includes its share of the bonds, so a formally empty shell has one too.", "What a shell has below the lowest energy that is counted, as in the 2s bands of N, O and F, is left out, so its count can be short.", "Energies are from the valence-band top, and states are counted down to −12 eV, or −17 for Te 5s. A shell may have gaps between its marks, so its centre is a mean and needn't be a level. Weight in a distant band can pull a mark far out, and the centre too.", "The shares of the highest filled and the lowest empty state are means over any states that are degenerate with them. Those within 0.3 eV can differ, since a flatter band nearby can outweigh that state.", "The rest of the states lies in shells that aren't named, such as most elements' outer s, or in no orbital, as between the atoms.", "These states are calculated without spin–orbit coupling, which would split I 5p and Te 5p."], "caution": "The crystal's structure or ground state is in some doubt; see the notes after the results.", "structure": {"cell": {"a": 8.926, "b": 9.082, "c": 10.117, "alpha": 75.44, "beta": 78.84, "gamma": 61.56}, "sites": [["C", "2i", 0.0597, 0.1004, 0.1204], ["C", "2i", 0.0321, 0.31, 0.9185], ["C", "2i", 0.0772, 0.0636, 0.654], ["C", "2i", 0.097, 0.8928, 0.3335], ["C", "2i", 0.1133, 0.859, 0.8682], ["C", "2i", 0.1442, 0.6912, 0.5416], ["C", "2i", 0.1639, 0.9774, 0.2214], ["C", "2i", 0.1785, 0.9409, 0.7549], ["H", "2i", -0.0267, 0.2664, 0.8615], ["H", "2i", -0.067, 0.4119, 0.9699], ["H", "2i", 0.0439, 0.7844, 0.6], ["H", "2i", 0.0946, 0.6148, 0.5138], ["H", "2i", 0.1326, 0.1248, 0.5673], ["H", "2i", 0.1167, 0.3556, 0.8488], ["H", "2i", 0.1959, 0.7666, 0.946], ["H", "2i", 0.2531, 0.6091, 0.6019], ["H", "2i", 0.3138, 0.9072, 0.7449], ["O", "2i", 0.138, 0.172, 1.016], ["O", "2i", 0.2083, 0.7735, 0.422], ["Te", "2i", 0.4209, 0.9295, 0.1931], ["I", "2i", 0.2828, 0.2957, 0.2771], ["I", "2i", 0.4412, 0.2074, 0.5501], ["I", "2i", 0.5242, 0.6111, 0.1235]], "relaxed_in": "r²SCAN+rVV10", "starting_structure": "a measured one from the Crystallography Open Database"}, "values": {"filled_shells": {"C 2p": {"electrons_per_atom": 2.8, "centre_eV": -5.15, "lower_mark_eV": -9.0, "upper_mark_eV": -1.2}, "H 1s": {"electrons_per_atom": 0.7, "centre_eV": -5.42, "lower_mark_eV": -9.0, "upper_mark_eV": -2.9}, "O 2p": {"electrons_per_atom": 4.1, "centre_eV": -4.79, "lower_mark_eV": -8.1, "upper_mark_eV": -1.1}, "Te 5s": {"electrons_per_atom": 1.8, "centre_eV": -11.32, "lower_mark_eV": -14.1, "upper_mark_eV": -5.2}, "Te 5p": {"electrons_per_atom": 3.2, "centre_eV": -3.57, "lower_mark_eV": -6.2, "upper_mark_eV": -0.9}, "I 5p": {"electrons_per_atom": 5.1, "centre_eV": -1.52, "lower_mark_eV": -3.9, "upper_mark_eV": -0.4}}, "shares_within_0.3_eV_of_the_valence_band_top_percent": {"I 5p": 46, "C 2p": 33, "O 2p": 12, "Te 5p": 5, "H 1s": 1, "the rest": 2}, "shares_within_0.3_eV_of_the_conduction_band_bottom_percent": {"I 5p": 53, "Te 5p": 34, "C 2p": 5, "Te 5s": 2, "O 2p": 1, "the rest": 5}, "shares_of_the_highest_filled_state_percent": {"I 5p": 82, "Te 5p": 12, "C 2p": 2, "O 2p": 1, "the rest": 3}, "shares_of_the_lowest_empty_state_percent": {"I 5p": 61, "Te 5p": 27, "Te 5s": 4, "C 2p": 2, "the rest": 5}}, "ground_state": {"method": "r²SCAN+rVV10", "program": "our DFT code", "energy_above_hull_meV_per_atom": 213, "magnetic_order": "none"}, "notes_on_the_results": {"notes": ["The remaining notes are on the crystal's structure and ground state.", "The crystal's relaxation moved far from the starting structure.", "In our tests on crystals of molecules, so narrow a gap in r²SCAN+rVV10 was typically 25 to 40% narrower than HSE06's, which may itself be too narrow."]}, "run_times": {"this_property": ["Our DFT code, r²SCAN+rVV10 single point with density of states (46 atoms, 48 k-points, 294-point k-mesh for the density of states): 4.4 min on 16 vCPUs (Intel Xeon)."]}}